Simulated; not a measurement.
{"formula": "CuInMo2O8", "space_group": "C2/c", "property": "elastic stiffness", "method": {"name": "r²SCAN, from the stresses under strains of about 1% with the atoms relaxed, at 0 K", "program": "dft", "known_error": "In our tests of r²SCAN on semiconductors and insulators without moments, the bulk modulus was typically 6% from the measured one (167 crystals), and the shear modulus 4%, mostly too high (57)."}, "notes": ["The constants are the independent ones, in Voigt's notation, with x along a and y in the plane of a and b.", "The first three moduli are a polycrystal's, as Hill's means of Reuss's and Voigt's bounds, and they give the sound speeds and the Debye temperature. The hydrostatic bulk modulus is a single crystal's, in the limit of zero pressure. The minimum conductivity is Cahill's estimate of what vibrations alone would carry in the same solid fully disordered, at high temperature, and isn't the crystal's.", "An elastically stable crystal can still have unstable vibrations.", "The remaining notes are on the crystal's structure and ground state.", "r²SCAN puts Cu's and Ag's filled d levels too high, so such a compound's gap is typically 0.8 to 1.5 eV too narrow, and can close."], "values": {"bulk_modulus_GPa": 134, "shear_modulus_GPa": 47.9, "young_modulus_GPa": 128, "poisson_ratio": 0.34, "elastically_stable": true, "elastic_constants_GPa": {"C11": 207, "C12": 87.2, "C13": 115, "C22": 162, "C23": 99.4, "C33": 270, "C44": 53.1, "C55": 63.3, "C66": 28.0, "C15": 8.3, "C25": -3.1, "C35": 9.0, "C46": -10.3}, "density_g_per_cm3": 6.04, "hydrostatic_bulk_modulus_GPa": 129, "bulk_modulus_bounds_GPa": [129, 138], "shear_modulus_bounds_GPa": [44.5, 51.3], "universal_anisotropy_index": 0.84, "bulk_over_shear_modulus": 2.79, "young_moduli_along_x_y_z_GPa": [141, 112, 184], "linear_compressibilities_along_x_y_z_per_TPa": [2.46, 4.15, 1.13], "longitudinal_sound_speed_km_per_s": 5.72, "transverse_sound_speed_km_per_s": 2.82, "mean_sound_speed_km_per_s": 3.16, "debye_temperature_K": 418, "minimum_lattice_thermal_conductivity_W_per_m_K": 1.2}, "structure": {"cell": {"a": 9.552, "b": 11.612, "c": 4.94, "beta": 91.05}, "sites": [["Cu", "4e", 0, 0.1559, 0.25], ["In", "4e", 0, 0.6571, 0.25], ["Mo", "8f", 0.2398, 0.0915, 0.7515], ["O", "8f", 0.1175, 0.1883, 0.5927], ["O", "8f", 0.1299, 0.3152, 0.1018], ["O", "8f", 0.1456, 0.4489, 0.5556], ["O", "8f", 0.1397, 0.0518, 0.0567]], "relaxed_in": "r²SCAN", "starting_structure": "a measured one from the Crystallography Open Database"}, "ground_state": {"method": "r²SCAN", "program": "dft", "energy_above_hull_meV_per_atom": 0, "magnetic_order": "none"}, "run_times": {"this_property": ["r²SCAN relaxation in a fixed cell for the elastic constants, 9 runs (24 atoms, 216 k-points): from 25 s (2 steps) to 2.0 min (7 steps) on 16 vCPUs (AMD EPYC), summing to 10 min.", "r²SCAN single point for the elastic constants (24 atoms, 216 k-points): 17 s on 16 vCPUs (AMD EPYC).", "Together these used 2.9 vCPU-hours."]}}